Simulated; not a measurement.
{"formula": "Ag6ScF12", "space_group": "R-3", "property": "magnetocrystalline anisotropy and orbital moments", "method": {"name": "r²SCAN with spin–orbit coupling, by second variation with a local stand-in for r²SCAN's exchange–correlation kernel in the spins' response", "program": "dft", "known_error": "On 20 ferromagnetic metals in our tests, given their measured structures and orders, it had the measured easy direction for 15 and the anisotropy constant within a factor of two for 10, but another order can reverse its sign."}, "notes": ["These values belong to the calculated collinear order, which may well not be the real one, and another order would have others.", "The finest k-mesh has 1,280 points, with 156 empty bands and a smearing of 0.1 eV.", "An element's sites are numbered as they come in the structure.", "The remaining notes are on the crystal's structure and ground state.", "Without a U, r²SCAN can turn an insulating oxide or halide with moments into a metal.", "r²SCAN can give a metal moments that are too large, or that the real one lacks, and can choose the wrong order."], "caution": "The crystal's structure or ground state is in some doubt; see the notes after the results.", "values": {"anisotropy_constant_MJ_per_m3": null}, "structure": {"cell": {"a": 10.192, "c": 9.331}, "sites": [["Ag", "18f", 0.0454, 0.2522, 0.6517], ["Sc", "3a", 0, 0, 0], ["F", "18f", 0.0155, 0.2337, 0.4031], ["F", "18f", 0.0426, 0.1829, 0.8819]], "relaxed_in": "r²SCAN", "starting_structure": "a calculated one from the Alexandria database"}, "ground_state": {"method": "r²SCAN", "program": "dft", "energy_above_hull_meV_per_atom": 9, "magnetic_order": "ferromagnetic", "kind_of_order_is_decided_in_this_method": false}, "notes_on_the_results": {"notes": ["None of the figures below is given as a value, since it is an oxide or a halide that comes out as a metal, which is often false and then spoils the anisotropy.", "Spin–orbit coupling is added to the collinear state by second variation. In r²SCAN the spin moments within atomic spheres are Ag 0.32, F1 0.13, F2 0.03 μB. The net spin moment gives μ₀M = 0.12 T.", "The spins come out lying in the plane at right angles to c. Along c they cost 0.089 meV per magnetic atom more, so K = −0.30 MJ/m³, to within about 0.47 from the k-points and their smearing.", "Orbital moments within atomic spheres, in second variation, with the spins along c and then along a, and positive where parallel to the atom's spin: Ag 0.069 and 0.089; F1 −0.008 and −0.008 μB.", "The remaining notes are on the crystal's structure and ground state.", "The magnetic order is undecided, since the lowest states are too close to rank with confidence."]}, "run_times": {"this_property": ["r²SCAN single point with force-theorem magnetic anisotropy, 2 runs (19 atoms, 160 k-points, spin-polarised): 49 s and 3.8 min (1,280-point k-mesh for the non-self-consistent bands) on 16 vCPUs (AMD EPYC).", "pymatgen, Ewald sums of magnetic dipoles: 1 s on 4 vCPUs (AMD EPYC).", "Together these used 73 vCPU-minutes."]}}